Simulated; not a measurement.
{"step": "Al(N(CH3)2)* → Al* + N(CH3)2*", "face": "γ-TiAl(110)", "about": "Part of a network of reactions for the thermal atomic layer deposition of TiAl on itself. The slab was cut from the crystal at rev-vdW-DF2's lattice (a = 2.808, c = 4.064 Å), and is 8.4 Å thick, with its lowest 57% of atoms held and Al outermost. Its indices are those of the usual four-atom cell, whose a is √2 times that one. In rev-vdW-DF2 it had the lowest surface energy, by only 1 to 3%, of 8 endings of 5 low-index faces that aren't polar, each in its smallest cell, at chemical potentials midway between those of the film's equilibria with its two neighbouring solids. In rev-vdW-DF2's tests of this slab with Cl, CO and an adatom, a finer k-mesh than the energies' moved an energy of adsorption by up to 0.02 eV (1.3%), a wider cell (where the site was the same) by 0.02 eV (1.4%), and more held layers by 0.09 eV (6.0%), where the percentages are of those energies' mean size. The film is taken to be this form of the crystal, though it may grow in another, or be amorphous. The clean slab has no moment in rev-vdW-DF2, but r²SCAN+rVV10 has a magnetic state that is 5 meV an atom lower, which isn't used.", "method": "Plane-wave PAW DFT in our DFT code. rev-vdW-DF2 made the structures and vibrations, from starts that learned potentials proposed, and r²SCAN+rVV10, optB88-vdW and RPBE are single points on those structures. optB88-vdW is close kin to rev-vdW-DF2, so their agreement shows little, and RPBE has no dispersion, so it binds large fragments too weakly. A star marks what is adsorbed. Each fragment is alone in its cell on a clean face, where a film that grows is crowded and rough. Energies are electronic, with no zero-point energy unless they say so. The slab is Al48Ti36, with its lowest 48 atoms held, in a cell of 1.37 nm² by 25 Å, with a dipole correction. Its k-mesh is 2×2 shifted for structures and 3×3 for energies, which are extrapolated from a Gaussian smearing of 0.2 eV. Each energy had a search for lower electronic states. rev-vdW-DF2's also tested for a magnet, and the other methods have spin only where it found one. Wavenumbers are with the slab held still, so by the reduced mass the stretch of a bond to one of its atoms is too low, by up to about half where that atom is much the lighter. Reactants and products are each at their lowest found, and apart, from runs that aren't among those timed here. Atoms count as bonded within 1.22 times the sum of their covalent radii plus 0.1 Å, and hollows of different stacking aren't told apart.", "search": "The learned potential PET-MAD began 18 scans and 40 guesses with the bonds half made, and refined the lowest, which it also tried at 24 other places. Another learned potential climbed from 32 copies of the lowest tops. DFT tried 3 of the lowest paths, and a lower one may exist. Moves between sites and conformers are taken to be faster than the step. One calculator jumped between all these structures, which is the likely cause of any warning on its trajectory's energy.", "known_errors": ["Against 15 barriers of small molecules on Ru, Rh, Ir and NiAl, derived from measurements (three are those of functionals that match molecular beams, one of them RPBE), the mean absolute error was 0.41 eV (46% of the mean size) in rev-vdW-DF2, 0.50 (55%) in r²SCAN+rVV10, 0.35 (39%) in optB88-vdW and 0.16 (18%) in RPBE. On average rev-vdW-DF2 put the 7 from the gas 0.56 eV (77%) too low, the 5 splittings on the surface 0.29 eV (31%) too low and the 3 recombinations 0.28 eV (22%) too high. In rev-vdW-DF2, 29 differences between them of over 0.2 eV (0.87 on average) were 58% off, and 86% had the right sign. So rev-vdW-DF2 missed our pass mark (0.2 eV and 25%, with differences under 50% off and 85% right in sign). RPBE met it. Trends between faces are barely tested. No measured case had a halogen, a precursor or a large ligand, or was on Mo or a silicide.", "In all 26 whole reactions that were checked against tabulated enthalpies (of metal halides, carbonyls and RuO₄), all four methods put the way from the gaseous precursor to the film too far uphill, by a mean 1.6 to 1.9 eV a molecule (47% to 57% of the mean size). Their spread doesn't show this error, and how it's shared among the steps is unknown.", "A random 162 steps were searched again on PET-MAD alone, about three times as hard and from another seed. In rev-vdW-DF2 its top was over 0.1 eV lower (about 14% of a typical barrier) in 24, and that much higher in 11. Only 10 of the lower ones were converged saddles that lead to the products, and those were at most 0.5 eV lower.", "As a test of the program alone, VASP made r²SCAN+rVV10 single points on the same structures for 1099 steps of smaller fragments without spin. Its barriers differed from our DFT code's by a mean 0.004 eV (0.6% of their mean size), and by at most 0.03."], "outcome": "The top is a saddle that was converged on DFT's forces, with a negative curvature along its mode. DFT relaxations from its two sides gave the structures before and after it. Those could stop at 0.05 eV/Å, so either may be a shelf and no true minimum.", "top_above_the_reactants_eV": {"rev-vdW-DF2": 1.0, "r²SCAN+rVV10": 1.17, "optB88-vdW": 0.98, "RPBE": 0.96, "range": "0.21 eV, 20% of their mean size (0.19 eV without RPBE)"}, "reaction_energy_eV": {"rev-vdW-DF2": 0.44, "r²SCAN+rVV10": 0.55, "optB88-vdW": 0.43, "RPBE": 0.53, "range": "0.12 eV, 25% of their mean size (0.12 eV without RPBE)", "signs": "agree"}, "rates": {"about": "By transition-state theory, at kT/h over the highest in free energy of the top and the two sides, with no tunnelling, diffusion or count of equivalent paths. Where two fragments meet, a constant is per site, and is to be multiplied by both coverages. The adsorbate's atoms vibrate harmonically on a rigid slab, with imaginary modes and those under 50 cm⁻¹ raised to that, which understates the entropy of what is loosely bound.", "°C": [200, 300, 400], "forward": {"rev-vdW-DF2_zero_point_change_to_the_top_eV": -0.06, "rev-vdW-DF2_prefactor_over_the_top_at_300_°C_per_s": "4.8e+13", "log10_rate_constant_per_s": {"rev-vdW-DF2": [3.6, 5.4, 6.7], "r²SCAN+rVV10": [1.8, 3.9, 5.4], "optB88-vdW": [3.8, 5.6, 6.9], "RPBE": [4.0, 5.7, 7.0], "range": [2.2, 1.8, 1.6], "range_without_RPBE": [2.0, 1.7, 1.5]}}, "backward": {"rev-vdW-DF2_zero_point_change_to_the_top_eV": -0.04, "rev-vdW-DF2_prefactor_over_the_top_at_300_°C_per_s": "2.8e+13", "log10_rate_constant_per_s": {"rev-vdW-DF2": [7.9, 8.9, 9.6], "r²SCAN+rVV10": [7.3, 8.4, 9.2], "optB88-vdW": [8.0, 9.0, 9.7], "RPBE": [9.2, 10.0, 10.5], "range": [1.9, 1.6, 1.3], "range_without_RPBE": [0.7, 0.6, 0.5]}}}, "in_rev-vdW-DF2": {"apart": {"Al(N(CH3)2)*": "Al to 4 Al and 1 Ti; N to 1 Al", "Al*": "Al to 4 Al and 1 Ti", "N(CH3)2*": "N to 2 Al"}, "along_the_path": {"before": {"eV_against_the_top_on_the_structures_mesh": -0.97, "parting_Al1–N6_Å": 1.94, "bonded": "Al to 4 Al and 2 Ti; N to 1 Al"}, "top": {"eV_against_the_top_on_the_structures_mesh": 0.0, "parting_Al1–N6_Å": 3.49, "bonded": "Al to 3 Al and 2 Ti; N to 1 Al"}, "after": {"eV_against_the_top_on_the_structures_mesh": -0.57, "parting_Al1–N6_Å": 4.01, "bonded": "Al to 4 Al and 2 Ti; N to 2 Al"}}, "at_the_top": {"bonds_to_the_slab_Å": {"Al1–Al(s)": [2.57, 2.61, 3.15], "Al1–Ti(s)": [2.67, 3.1], "N6–Al(s)": [1.85]}, "own_bonds_Å": {"C2–N6": 1.45, "N6–C7": 1.45}, "bader_charge_e": -1.08, "bader_charges_e": {"Al1": -0.31, "C2": 0.34, "N6": -1.36, "C7": 0.34}, "work_function_eV": {"clean": 4.29, "with_it": 4.23}, "d_band_centre_of_the_bonded_atoms_when_clean_eV": 1.13, "largest_move_of_a_slab_atom_Å": 0.28, "wavenumbers_cm-1": "52i 47 72 82 88 190 207 217 238 261 277 494 942 1042 1061 1103 1150 1225 1383 1403 1410 1421 1432 1450 2816 2835 2873 2883 2967 2970", "structure_Å": "Al1 0.00 0.00 1.15; C2 3.27 -2.06 2.94; H3 3.65 -2.86 3.61; H4 2.93 -1.23 3.59; H5 4.12 -1.69 2.34; N6 2.21 -2.54 2.08; C7 1.10 -3.06 2.85; H8 0.64 -2.28 3.50; H9 1.42 -3.88 3.52; H10 0.31 -3.45 2.19; Ti(s) 0.02 1.97 -1.24; Ti(s) 0.12 -0.80 -1.39; Al(s) -2.00 -2.14 -0.01; Al(s) 2.25 0.65 0.01; Al(s) -2.23 0.63 0.03; Al(s) 2.15 -2.20 0.26"}}, "run_times": ["a search for a fragment's poses with the learned potential PET-MAD (94 atoms): 790 s on 16 vCPUs (Intel Xeon).", "a search for a step's saddles with the learned potential PET-MAD (94 atoms): 777 s on 16 vCPUs (AMD EPYC).", "rev-vdW-DF2 search for a saddle and its ends in our DFT code, with the learned potential PET-MAD choosing the steps, 2 runs (94 atoms): 1,146 to 1,152 s each on 16 vCPUs (AMD EPYC, Intel Xeon).", "rev-vdW-DF2 relaxation of a slab in our DFT code (84 atoms): 24 s on 16 vCPUs (AMD EPYC).", "rev-vdW-DF2 single point on a slab in our DFT code, with a search for lower electronic states, 3 runs (84 to 94 atoms): 22 to 650 s each on 16 vCPUs (AMD EPYC, Intel Xeon).", "r²SCAN+rVV10 single point on a slab in our DFT code, with a search for lower electronic states, 2 runs (84 to 94 atoms): 85 to 163 s each on 16 vCPUs (AMD EPYC).", "optB88-vdW single point on a slab in our DFT code, with a search for lower electronic states, 2 runs (84 to 94 atoms): 35 to 46 s each on 16 vCPUs (AMD EPYC).", "RPBE single point on a slab in our DFT code, with a search for lower electronic states, 2 runs (84 to 94 atoms): 26 to 46 s each on 16 vCPUs (AMD EPYC).", "searches for saddles and their ends with a learned potential, and not DFT (94 atoms): 51 s on one shared H100.", "rev-vdW-DF2 force constants of an adsorbate by finite differences in our DFT code, 2 runs (94 atoms): 316 to 406 s each on 16 vCPUs (AMD EPYC)."]}